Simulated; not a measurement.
{"formula": "Sc3Mg2Cu3", "space_group": "Immm", "property": "Bader charges", "method": {"name": "r²SCAN, with Bader's analysis of the density", "program": "our DFT code", "known_error": "In our tests on over 100 crystals, our DFT code's and VASP's mean charges of an element differed by 0.01 e in the median, and by about 0.3 e at most, in perchlorates, where our DFT code's match a calculation with all the electrons."}, "notes": ["Sites are numbered by element in the order of the structure's list, and are given only where an element's atoms differ by 0.05 e or more.", "A Bader charge is not an oxidation state: in a salt it's usually smaller, and in an alloy it also counts how the atoms share the space.", "Our own script averages the atoms' charges, and gives any maximum of the density on a bond between two like atoms of a non-metal or metalloid to those atoms.", "Electrons between the atoms, as in an electride, count as an atom's unless the density has a maximum there."], "values": {"mean_charges_e": {"Sc": 1.44, "Mg": 0.54, "Cu": -1.8}, "charges_of_unlike_sites_e": {"Sc1": 1.51, "Sc2": 1.41, "Cu1": -1.46, "Cu2": -1.97}, "mean_basin_volumes_Å3": {"Sc": 12.5, "Mg": 15.6, "Cu": 25.7}}, "structure": {"cell": {"a": 3.205, "b": 4.725, "c": 19.247}, "sites": [["Sc", "2a", 0, 0, 0], ["Sc", "4j", 0.5, 0, 0.383], ["Mg", "4i", 0, 0, 0.2281], ["Cu", "2c", 0.5, 0.5, 0], ["Cu", "4j", 0.5, 0, 0.115]], "relaxed_in": "r²SCAN", "starting_structure": "a calculated one from the Alexandria database"}, "ground_state": {"method": "r²SCAN", "program": "our DFT code", "energy_above_hull_meV_per_atom": 47, "magnetic_order": "none"}, "run_times": {"this_property": ["Our DFT code, r²SCAN single point with Bader charges (8 atoms, 640 k-points): 35 s on 4 vCPUs (AMD EPYC)."]}}